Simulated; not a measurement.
{"formula": "BaMg5Bi4", "space_group": "P-3m1", "property": "point defect", "of": {"defect": "C on Bi's site", "site": ["Bi", "2d", "1/3", "2/3", 0.3962]}, "method": {"name": "HSE06 supercell at one k-point, with the atoms held where r²SCAN+rVV10 left them after a search in PBEsol, and corrected for its size", "program": "VASP 6.6.1, with our DFT code for the band gap and the permittivities, and pydefect 0.10.1 for the correction"}, "notes": ["Charges from +1 to −1 were calculated, in a supercell of 60 atoms whose images lie 9.5 Å apart. There, at one mean-value k-point, away from Γ, VASP relaxed twelve defect structures with PBEsol, and then, with r²SCAN+rVV10, the best at each charge that the defect held. A relaxation stops, often at its first step in the second functional, once it is predicted to gain under 4 meV more in the first or 8 meV in the second, and that gain is counted. One that runs out of steps may have up to 50 meV left. The size correction (after Kumagai and Oba) uses a static permittivity of 23 to 24 by axis. Of two sites it is on the one that is lowest at a charge of −1, by 0.51 eV in PBEsol. Its other charges were started only there, and on another site its levels may differ.", "Only the nearest neighbours are listed, so longer bonds may be left out.", "A shallow level's depth isn't the hybrid's own, since the model takes its mass and permittivity from the study in r²SCAN.", "The remaining notes are on the crystal's structure and ground state.", "Without spin–orbit coupling, the gap in r²SCAN+rVV10 of a compound of Pb, Bi or Po can be far wider than the real one, as it is in PbTe and Bi₂Te₃.", "With spin–orbit coupling a gap in r²SCAN+rVV10 is usually too narrow, so it needn't be nearer the real one than the gap without."], "caution": "Some of these results are doubtful; see the notes after them.", "values": {"host_band_gap_eV": 0.59, "stable_charges": [0, -1], "transition_levels": [{"charges": "0/-1", "above_valence_band_eV": 0.0, "below_conduction_band_eV": 0.59, "kind": "shallow acceptor"}]}, "structure": {"cell": {"a": 4.756, "c": 15.643}, "sites": [["Ba", "1a", 0, 0, 0], ["Mg", "1b", 0, 0, 0.5], ["Mg", "2d", "1/3", "2/3", 0.2048], ["Mg", "2d", "1/3", "2/3", 0.67], ["Bi", "2d", "1/3", "2/3", 0.3962], ["Bi", "2d", "1/3", "2/3", 0.8581]], "relaxed_in": "r²SCAN+rVV10", "starting_structure": "a calculated one, made by putting other elements into a structure from the Materials Project or the Crystallography Open Database and relaxing it with the learned potential PET-OMat"}, "ground_state": {"method": "r²SCAN+rVV10", "program": "our DFT code", "energy_above_hull_meV_per_atom": 7, "magnetic_order": "none"}, "notes_on_the_results": {"notes": ["VASP then ran HSE06 on two of the defect's structures and on the perfect cell, with the atoms held. Those are the states that were stable in r²SCAN or might become so, and the hybrid hasn't tested any other charge. The valence-band top is the perfect cell's highest level, moved by r²SCAN's step from its k-point to the true top, and the gap of 0.6 eV is HSE06's by our DFT code. Spin–orbit coupling is left out, and may narrow that gap by up to about 1 eV.", "As the Fermi level rises through the gap, the defect's charge goes from 0 to −1. (0/−1) is shallow: no deeper state of its hole was found, and a hydrogen-like model with a calculated band mass of 0.3 free-electron masses binds it by under 0.01 eV. No positive state was found to be stable in the gap.", "Counting from the valence-band top, the study from r²SCAN+rVV10's energies, in the same gap, has (0/−1) shallow, under 0.01 eV from the valence-band top by a hydrogen-like model.", "At a charge of −1, it has 6 Mg at 2.30 to 2.36 Å, where Bi had 7 Mg at 2.93 to 3.19 Å (of which 1 Mg is now 4.10 Å away), and lies 0.6 Å off the site, and 2 Mg atoms have moved 1.1 Å towards the defect's site.", "In HSE06 some of the charge is in a band at a charge of 0, so that state is left out.", "These further numbers aren't settled. A state at a charge of 0 isn't counted, since some of the charge is in a band. If it is counted, then by HSE06's own states, at 0 and −1, (0/−1) lies 0.16 eV inside the valence band. The energy of so spread a hole depends on the cell. At its one k-point, the perfect crystal's highest filled level lies 0.30 eV below the valence-band top, and the hole gains up to 0.07 eV by exchange with itself."], "on_the_method": {"known_error": "Only two deep acceptors' levels were checked, which were 0.06 and 0.13 eV deeper than measured."}}, "run_times": {"this_property": ["Our DFT code, r²SCAN single point, 2 runs (10 atoms): 6 s (36 k-points) and 8 s (144 k-points) on 4 vCPUs (AMD EPYC).", "Our DFT code, r²SCAN single point with band energies (10 atoms, 98 k-points, bands at 76 k-points): 11 s on 16 vCPUs (AMD EPYC).", "Our DFT code, r²SCAN single point with band energies, 3 runs (10 atoms, 98 k-points): from 8 s (bands at 5 k-points) to 12 s (bands at 26 k-points) on 4 vCPUs (AMD EPYC), summing to 31 s.", "Our DFT code, HSE06 single point with band energies (10 atoms, 72 k-points, bands at 1 k-point): 69 s on 16 vCPUs (AMD EPYC).", "Our DFT code, r²SCAN single point with band energies (10 atoms, 72 k-points, bands at 4 k-points): 5 s on 4 vCPUs (AMD EPYC).", "Our DFT code, r²SCAN DFPT Γ-point phonons, permittivity and Born charges with their ground state (10 atoms, 144 k-points, 1,125-point k-mesh for the density and further k-points of its own for the field's response): 2.6 min on 16 vCPUs (AMD EPYC).", "pydefect, finite-size charge corrections, 12 runs: 2 to 3 s each on 4 vCPUs, summing to 26 s.", "Its runs, timed or not, include those on the perfect crystal, and the semilocal search for the defect's structures."]}}